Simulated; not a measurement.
{"formula": "Y2Co3Ru", "space_group": "P6_3/mmc", "property": "plasma frequency and Fermi velocity", "method": {"name": "r²SCAN", "program": "The DFT code and BoltzTraP2 26.3.1", "known_error": "In our tests on 28 metals, its plasma frequencies missed the measured ones by 13% in the median and were mostly too high, most of all in the magnets Fe and FeSn, at 1.7 and 2.6 times the measured."}, "notes": ["BoltzTraP2 interpolated the bands from 560 irreducible k-points. The sums over the Fermi surface are at 300 K, without spin–orbit coupling. The plasma frequency is Drude's, unscreened. All electrons are taken to have one mean free path λ, which isn't calculated. Correlations that make electrons heavier are left out.", "These are the figures of the magnetic order that is given, and can change much with that order.", "The remaining notes are on the crystal's structure and ground state.", "r²SCAN puts the magnetic metals Cr, Fe and Co too low in energy beside many of their compounds, so one that has been made can seem unstable, most of all where that element is among its competing phases.", "r²SCAN can give a metal moments that are too large, or that the real one lacks, and can choose the wrong order."], "caution": "The crystal's structure or ground state is in some doubt; see the notes after the results.", "values": {"plasma_frequency_eV": 2.53, "rms_fermi_velocity_1e5_m_per_s": 2.59, "resistivity_times_mean_free_path_1e-16_ohm_m2": 22.7, "lowest_plasma_frequency_eV": 2.1, "highest_plasma_frequency_eV": 2.72, "resistivity_times_mean_free_path_along_best_axis_1e-16_ohm_m2": 20.6, "resistivity_times_mean_free_path_along_worst_axis_1e-16_ohm_m2": 28.8}, "structure": {"cell": {"a": 4.969, "c": 9.021}, "sites": [["Y", "4f", "1/3", "2/3", 0.0696], ["Co", "6h", 0.8315, 0.663, 0.25], ["Ru", "2a", 0, 0, 0]], "relaxed_in": "r²SCAN", "starting_structure": "a calculated one from the Alexandria database"}, "ground_state": {"method": "r²SCAN", "program": "dft", "energy_above_hull_meV_per_atom": 47, "magnetic_order": "antiferromagnetic"}, "notes_on_the_results": {"notes": ["The plasma frequency is 2.72 eV in the ab plane and 2.10 along c, with a root mean square of 2.53. On their own k-mesh, these sums have 0.59 states per eV and atom at the Fermi level.", "The resistivity times λ is 20.6 × 10⁻¹⁶ Ω m² in the ab plane and 28.8 along c, with a harmonic mean of 22.7.", "The remaining notes are on the crystal's structure and ground state.", "Another structure of this formula, one from Alexandria in space group R-3m, lies 25 meV per atom below the crystal."]}, "run_times": {"this_property": ["r²SCAN single point with band energies, 8 runs (12 atoms, 600 k-points, spin-polarised): from 15 s (bands at 42 k-points) to 76 s (bands at 320 k-points) on 16 vCPUs (AMD EPYC), summing to 6.5 min.", "BoltzTraP2, band interpolation and Boltzmann transport, 4 runs (12 atoms, 18 bands): from 5 s (42 irreducible k-points) to 9 s (560 irreducible k-points) on 4 vCPUs (AMD EPYC), summing to 26 s.", "Together these used 1.8 vCPU-hours."]}}